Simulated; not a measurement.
{"formula": "BaCO3", "space_group": "P2_1/m", "property": "lattice thermal conductivity", "of": {"temperature_K": 300}, "method": {"name": "the phonons' Boltzmann equation with three-phonon, four-phonon and isotope scattering, and wave-like tunnelling between branches, on forces from r²SCAN", "program": "The DFT code, and phono3py 4.13, with our own scripts for the force constants, the four-phonon rates and the isotopes' scattering", "known_error": "In our test of r²SCAN near 300 K on 44 crystals that are bonded in three dimensions, it lay typically 13% above single crystals' measured values and 50% above polycrystals', and one in ten was off by a factor of 2. Our first tests had four-phonon rates from the quartic constants alone. With this record's method, on r²SCAN's or r²SCAN+rVV10's forces from the DFT code, 68 crystals' conductivities near 300 K lay a median of 12% above their measured values, and missed them by a factor of 1.3 on average. Most of those have no molecular ion."}, "notes": ["The crystal is taken as perfectly ordered, and any mixing of its elements on one kind of site, as in a solid solution, would usually lower the conductivity, and greatly if their masses differ widely.", "The conductivity is a mean over directions, for the perfect lattice as it is at 0 K, whether or not that survives to this temperature.", "The force constants were fitted to the forces in 142 randomly displaced supercells, with Born charges found by perturbation theory with r²SCAN.", "The strongest bonds set the cubic forces' share, which says little of a loosely held atom.", "The carriers' medians are weighted by the heat that each mode carries, and that of the free path needn't be the product of the other two. These medians follow whichever modes still carry the heat, so more scattering can raise them.", "Branches are counted from the lowest at each wavevector.", "The phonons' mesh has 1,001 wavevectors, and a listed mode's share of the heat is that of all its equivalent wavevectors together. The modes nearest Γ also stand for the longer waves that the mesh misses, so their shares, and those of the lowest frequencies, depend on the mesh.", "Tunnelling between branches is in the conductivity, and is left out of the shares of the heat and of the medians.", "An element's sites are numbered in the order in which the structure lists them.", "Wavevectors q are in the reciprocal axes of the conventional cell.", "The remaining notes are on the crystal's structure and ground state.", "The gap in r²SCAN is typically 20 to 30% too narrow, by our tests."], "values": {"conductivity_W_per_m_K": 2.3, "conductivity_by_axis_W_per_m_K": {"a": 2.5, "b": 2.6, "c": 2.3}, "principal_conductivities_W_per_m_K": [1.7, 2.6, 2.7], "isotopically_pure_conductivity_W_per_m_K": 2.4, "conductivity_in_100_nm_grains_W_per_m_K": 1.9, "conductivity_by_axis_within_one_100_nm_grain_W_per_m_K": {"a": 2.0, "b": 2.2, "c": 1.8}, "frequency_below_which_heat_is_carried_in_100_nm_grains_cm-1": {"50%": 60, "90%": 136}, "percent_of_heat_by_the_lowest_three_branches_in_100_nm_grains": 67, "lattice_thermal_diffusivity_mm2_per_s": 1.3, "isochoric_heat_capacity_MJ_per_m3_K": 1.76, "heat_carriers": {"median_free_path_nm": 11, "median_speed_km_per_s": 2.2, "median_lifetime_ps": 4.7, "percent_of_heat_capacity_that_carries_half_the_heat": 2.1}, "frequency_below_which_heat_is_carried_cm-1": {"50%": 51, "90%": 117}, "percent_of_heat_by_frequency_cm-1": {"0 to 20": 11, "20 to 40": 25, "40 to 60": 22, "60 to 80": 16, "80 to 100": 10, "100 to 120": 6, "120 to 140": 2, "140 to 160": 1, "160 to 180": 2, "over 180": 5}, "percent_of_heat_by_branch": {"1": 27, "2": 21, "3": 24, "4": 7, "5": 8, "6": 3, "7 to 30": 9}, "modes_that_carry_the_most_heat": [{"branch": 3, "at": "q = (1/13, 0, −1/13)", "equivalent_wavevectors": 2, "frequency_cm-1": 30, "speed_km_per_s": 4.9, "lifetime_ps": 28, "percent_of_heat": 2.8}, {"branch": 3, "at": "q = (1/13, 0, 6/91)", "equivalent_wavevectors": 2, "frequency_cm-1": 26, "speed_km_per_s": 3.8, "lifetime_ps": 36, "percent_of_heat": 2.5}, {"branch": 3, "at": "q = (0, 1/11, 0)", "equivalent_wavevectors": 2, "frequency_cm-1": 31, "speed_km_per_s": 5.2, "lifetime_ps": 19, "percent_of_heat": 2.0}, {"branch": 3, "at": "q = (1/13, 1/11, −1/13)", "equivalent_wavevectors": 4, "frequency_cm-1": 43, "speed_km_per_s": 5.0, "lifetime_ps": 9.2, "percent_of_heat": 1.7}, {"branch": 3, "at": "q = (0, 1/11, 1/7)", "equivalent_wavevectors": 4, "frequency_cm-1": 40, "speed_km_per_s": 4.5, "lifetime_ps": 9.4, "percent_of_heat": 1.5}, {"branch": 1, "at": "q = (0, 0, 1/7)", "equivalent_wavevectors": 2, "frequency_cm-1": 12, "speed_km_per_s": 1.5, "lifetime_ps": 130, "percent_of_heat": 1.5}, {"branch": 1, "at": "q = (1/13, 0, −1/13)", "equivalent_wavevectors": 2, "frequency_cm-1": 13, "speed_km_per_s": 2.7, "lifetime_ps": 50, "percent_of_heat": 1.5}, {"branch": 2, "at": "q = (1/13, 1/11, −1/13)", "equivalent_wavevectors": 4, "frequency_cm-1": 22, "speed_km_per_s": 2.7, "lifetime_ps": 27, "percent_of_heat": 1.4}], "heat_capacity_weighted_anharmonic_linewidth_percent_of_frequency": 3.2, "cubic_forces_at_classical_thermal_displacements_percent_of_harmonic": 13, "four_phonon_percent_of_heat_carrying_phonons_scattering": 11, "tunnelling_percent_of_conductivity": 6}, "measured": ["Measured on BaCO3 (Pnma): thermal conductivity 2.3 W/(m K) (polycrystal, 99% dense, 308 K, steady state)."], "structure": {"cell": {"a": 4.553, "b": 5.297, "c": 6.903, "beta": 109.53}, "sites": [["Ba", "2e", 0.1661, 0.25, 0.2704], ["C", "2e", 0.2435, 0.25, 0.7425], ["O", "2e", 0.0791, 0.25, 0.8629], ["O", "4f", 0.3177, 0.0395, 0.6778]], "relaxed_in": "r²SCAN", "starting_structure": "a calculated one from the Alexandria database"}, "ground_state": {"method": "r²SCAN", "program": "dft", "energy_above_hull_meV_per_atom": 15, "magnetic_order": "none"}, "notes_on_the_results": {"notes": ["The isotopes' scattering is by Tamura's formula, with each atom's density of modes from our own sum over 33,333 wavevectors, in place of phono3py's widths.", "The four-phonon rates are our own sum of the golden rule. Beside the quartic constants, their amplitude has the cubic ones in second order, which cancel much of the quartic term where stiff bonds swing.", "Resonances, which the three-phonon rates already count, are subtracted from the four-phonon ones, and a rate that then falls below zero is set to zero.", "The direction of the lowest principal value lies 29° from the normal to a and b.", "The conductivity would be 13% higher without four-phonon scattering, and unchanged in the relaxation-time approximation.", "Our own correction for the longest sound waves, which phono3py's mesh samples poorly, gives 10% of the conductivity.", "The grains' walls are taken to scatter every phonon. The conductivity in grains includes 0.15 W/(m K) of tunnelling, which was calculated again with the walls' scattering added to the modes' widths. The values by axis within one grain include tunnelling.", "Tunnelling isn't calculated again for the mean values without four-phonon scattering and with one isotope of each element, but is held at 0.15 W/(m K).", "By the fitted force constants, the lowest optical mode at Γ is 62 cm⁻¹, moving the atoms mostly along a, with 77% of its kinetic energy on Ba and 18% on O (10% on O1); and the lowest mode of the waves that double the cell, at q = (0, 0, 1/2), is 26 cm⁻¹, moving the atoms mostly along a, with 73% of its kinetic energy on Ba and 21% on O (15% on O2). Under 40 cm⁻¹ the fit can be off by tens of cm⁻¹, and can hide a weak instability. A mode can be low because its atoms are heavy, so these shares needn't show which atom is held most loosely.", "A separate calculation of its harmonic spectrum, by frozen waves, found no imaginary mode at its own wavevectors.", "The remaining notes are on the crystal's structure and ground state.", "The crystal lies 15 meV per atom above another structure of this formula, a measured one (COD 9013804) in space group Pnma."]}, "run_times": {"this_property": ["Drawing of randomly displaced supercells: 2 s on 4 vCPUs (AMD EPYC).", "r²SCAN single point, 118 runs: from 9 s (30 atoms, 6 k-points) to 31 s (50 atoms, 6 k-points) on 4 vCPUs (Intel Xeon), summing to 41 min.", "r²SCAN single point, 28 runs (50 atoms): from 6 s to 16 s (both of those: 2×2×2 k-mesh) on 16 vCPUs, summing to 5.0 min.", "r²SCAN DFPT permittivity and Born charges with their ground state (10 atoms, 60 k-points, further k-points of its own for the field's response): 9 s on 16 vCPUs (Intel Xeon).", "phono3py and our own script, phonon Boltzmann transport with three-phonon scattering and randomly sampled four-phonon processes, after a fit of force constants to given forces (10 atoms, 1,001 three-phonon q-points): 14 min on 16 vCPUs (AMD EPYC).", "Together these used 7.8 vCPU-hours."]}}